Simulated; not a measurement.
{"formula": "AuAlCr4S8", "space_group": "F-43m", "property": "electric field gradients and quadrupole couplings", "method": {"name": "r²SCAN", "program": "dft", "known_error": "In our tests on 74 crystals, none a known magnet or with a U, 83 quadrupole couplings lay typically 10% from the measured ones, but small ones can be far off, and in four salts with nearly degenerate d orbitals Fe's Mössbauer splittings were mostly 1.6 to 3 times too large."}, "notes": ["The gradients are for atoms at rest. Vzz is the tensor's principal value of largest size. A coupling is the size of eQVzz/h, for the isotope's tabulated quadrupole moment Q (Stone, IAEA, INDC(NDS)-0833, 2021). A site's number counts its element's sites in the structure's order.", "Spin–orbit coupling is left out, which can move the gradients at and beside Au. In our tests it moved some heavy elements' by next to nothing, and Bi's in Bi₂Se₃ by over half.", "The gradients are those of the magnetic state, whose order, uneven filling of the orbitals or slight distortion can give a site a gradient or an asymmetry that the structure's symmetry forbids. Where it makes a site's atoms differ, the largest is given. An NQR line leaves out the hyperfine field of that order, which would split it.", "The remaining notes are on the crystal's structure and ground state.", "r²SCAN can choose the wrong magnetic order, or give one to a crystal that really has none."], "caution": "The crystal's structure or ground state is in some doubt; see the notes after the results.", "structure": {"cell": {"a": 10.063}, "sites": [["Au", "4a", 0, 0, 0], ["Al", "4c", 0.25, 0.25, 0.25], ["Cr", "16e", 0.6276, 0.6276, 0.6276], ["S", "16e", 0.3817, 0.3817, 0.3817], ["S", "16e", 0.8614, 0.8614, 0.8614]], "relaxed_in": "r²SCAN", "starting_structure": "a guess, made by putting other elements into another crystal's structure, and relaxing or resizing it with learned potentials"}, "values": {"sites": {"Au": {"Vzz_1e21_V_per_m2": null}, "Al": {"Vzz_1e21_V_per_m2": 0.103, "asymmetry": 0.0, "isotope": "27Al", "quadrupole_coupling_size_MHz": 0.366, "highest_NQR_line_MHz": 0.11}, "Cr": {"Vzz_1e21_V_per_m2": -0.55, "asymmetry": 0.37, "isotope": "53Cr", "quadrupole_coupling_size_MHz": 2.01, "highest_NQR_line_MHz": 1.03}, "S1": {"Vzz_1e21_V_per_m2": 5.31, "asymmetry": 0.02, "Vzz_axis": "along ⟨111⟩ (towards a neighbouring Al)", "isotope": "33S", "quadrupole_coupling_size_MHz": 8.91, "highest_NQR_line_MHz": 4.46}, "S2": {"Vzz_1e21_V_per_m2": 3.12, "asymmetry": 0.01, "Vzz_axis": "along ⟨111⟩ (towards a neighbouring Au)", "isotope": "33S", "quadrupole_coupling_size_MHz": 5.24, "highest_NQR_line_MHz": 2.62}}}, "ground_state": {"method": "r²SCAN", "program": "dft", "energy_above_hull_meV_per_atom": 12, "magnetic_order": "antiferromagnetic"}, "notes_on_the_results": {"notes": ["In 10²¹ V/m², Vzz comes out as +0.68 (asymmetry 0.00) at Au. That isn't given as a value, since this run lacks the harder PAW data that we use for that element.", "By Löwdin's projections, S1's p orbital along the axis of Vzz holds 1.50 electrons, and the two across it 1.65 each on average; S2's p orbital along the axis of Vzz holds 1.55 electrons, and the two across it 1.56 each on average. These counts move charge from anions to cations, so they compare only between sites with like neighbours, and to about 0.03 electron. In our tests an imbalance of under 0.2 electron followed the gradient poorly.", "The remaining notes are on the crystal's structure and ground state.", "In its magnetic order, a distortion strains the crystal by up to 0.3%, which is averaged out in the structure that is given.", "Without a U, the gap in r²SCAN of a compound with moments on an open d shell can be several times too narrow."]}, "run_times": {"this_property": ["r²SCAN single point with electric field gradients (28 atoms, 108 k-points, spin-polarised): 52 s on 16 vCPUs (AMD EPYC).", "r²SCAN single point (28 atoms, 108 k-points, spin-polarised): 62 s on 16 vCPUs (AMD EPYC).", "Together these used 30 vCPU-minutes."]}}